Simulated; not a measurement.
{"formula": "Ti2Pt3Si4", "space_group": "Cmce", "property": "optical response and colour of a metal", "method": {"name": "r²SCAN", "program": "dft", "known_error": "In our tests on 21 metals, its reflectance near 633 nm missed the measured one by 4 percentage points in the median, but by 19 to 28 in copper, TiN and AuAl₂, and in an earlier test by 38 in VN."}, "notes": ["The spectrum is that of independent particles, without local fields or spin–orbit coupling. The free electrons' damping isn't calculated, but taken as 0.1 eV. The transitions between bands are smeared by 0.1 eV, and their lifetimes, which would smooth peaks and dips, are left out.", "A reflectance is a flat surface's at normal incidence, and the colour is that of its mirror reflection in daylight. They and ε are means over polarisations. The film is free-standing and has that mean ε, and the sunlight is AM1.5G. The sphere is far smaller than the wavelength, and a value for a range is a mean over photon energy.", "The lowest plasmon is taken as the first energy at which ε₁ rises through zero with an ε₂ under 2, or under 5 if that zero is sharp. The strongest peak of energy loss can lie far higher. Over 8 eV ε₁ often grazes zero, so the plasmon can be many eV wide, and another zero could have counted. Its energy hasn't been tested against measurement."], "structure": {"cell": {"a": 5.373, "b": 14.142, "c": 7.007}, "sites": [["Ti", "8f", 0, 0.0893, 0.4052], ["Pt", "4a", 0, 0, 0], ["Pt", "8e", 0.25, 0.2648, 0.25], ["Si", "8e", 0.25, 0.4353, 0.25], ["Si", "8f", 0, 0.1736, 0.0285]], "relaxed_in": "r²SCAN", "starting_structure": "a guess, made by putting other elements into a known structure and scaling its cell"}, "values": {"unscreened_plasma_energy_of_free_electrons_eV": 2.5, "least_unscreened_plasma_energy_over_polarisations_eV": 1.93, "polarisation_of_plasmon_and_onset": "along c", "lowest_plasmon_eV": 20.48, "interband_onset_eV": null, "reflectance_percent": {"450 nm": 46, "550 nm": 50, "633 nm": 54, "650 nm": 54}, "permittivity_at_633_nm": {"ε1": 3.8, "ε2": 24}, "interband_ε2": {"0.5 eV": 39, "0.75 eV": 36, "1 eV": 26, "1.25 eV": 26, "1.5 eV": 24, "2 eV": 23, "3 eV": 15, "5 eV": 11}, "colour_CIELAB": {"L*": 77, "a*": 1, "b*": 5, "C*": 5}, "sunlight_absorbed_by_an_opaque_piece_percent": 48, "daylight_through_a_10_nm_film_percent": 23, "width_of_hyperbolic_range_eV": 0.0, "absorption_of_a_small_sphere_in_water_um2_per_um3": {"400 to 700 nm": 12, "700 to 1350 nm": 3.9}, "mean_interband_ε2_from_800_to_2500_nm": 30}, "ground_state": {"method": "r²SCAN", "program": "dft", "energy_above_hull_meV_per_atom": 149, "magnetic_order": "none"}, "notes_on_the_results": {"notes": ["The free electrons' plasma energy is 2.50 eV (2.3 along a, 1.9 along b and 3.1 along c). The plasmon is given for light polarised along c, where the crystal conducts best. That polarisation's ε₁ first rises through zero at 0.42 eV, but with an ε₂ of 58 that is too damped to count as a plasmon. The lowest zero that is sharp, or has little loss, is the plasmon at 20.48 eV.", "For light polarised along c, the ε₂ of the transitions between bands is already over 1 at 0.3 eV, the lowest energy that is looked at, so no onset is given. A clear window, in which it stays under 1 just above the plasmon, is looked for only where the plasmon lies under 5 eV.", "At 633 nm, by axis, ε is 7.2 + 20i along a, 4.9 + 22i along b and −0.61 + 31i along c. Depending on the polarisation, it reflects 49% along a, 53% along b and 61% along c, a contrast of 12 points.", "The absorption of a small sphere of it in water has no strong, clear peak between 0.5 and 5 eV, but rises to 42 μm² per μm³ by 5 eV. The sphere's plasmon needs ε₁ near −3.5 and a small ε₂.", "From 4.81 eV to 6.56 eV, ε₁ is negative for one polarisation and positive for another, and that is the widest of several such stretches. But to count as hyperbolic it has to be larger in size than ε₂ in both, and no such range is 0.05 eV wide. Within that stretch it comes nearest at 5.48 eV, where ε is 0.14 + 11i along a, 1.4 + 11i along b and −1.2 + 9.9i along c."]}, "run_times": {"this_property": ["r²SCAN single point with independent-particle optics (18 atoms, 216 k-points, 108-point k-mesh for the optics, 228 bands, k·p interpolation between the k-points): 46 s on 16 vCPUs (AMD EPYC)."]}}